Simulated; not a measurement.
{"formula": "LiBaSmS3", "space_group": "Pnma", "property": "effective masses", "method": {"name": "r²SCAN without spin–orbit coupling or phonons, as the bare bands' conductivity masses, averaged over each edge's carriers at 300 K", "program": "Our DFT code and BoltzTraP2 26.3.1", "known_error": "We have no test with 4f electrons in the core, and in our tests against HSE06 with spin–orbit coupling, r²SCAN's mean masses were 8% off for the electrons of 12 semiconductors and 13% off for the holes of nine, which were mostly too light."}, "notes": ["A carrier's mass is the harmonic mean over directions.", "The distance to the next band is the least at one k-point, among the states within 0.1 eV of the edge.", "Real 4f levels, which are left out, can lie within the gap, and then take the place of a band edge.", "The remaining notes are on the crystal's structure and ground state.", "Sm is calculated as trivalent, with its 4f electrons held in the core, so their moment and levels are left out. Its PAW file is pslibrary's, regenerated with an added f projector that was set by agreement with VASP.", "Sm's empty 4f level may really lie below the conduction band, and narrow the gap.", "The gap in r²SCAN is usually too narrow, unless a real 4f level lies inside it."], "structure": {"cell": {"a": 10.543, "b": 4.142, "c": 13.535}, "sites": [["Li", "4c", 0.2388, 0.25, 0.2222], ["Ba", "4c", 0.2671, 0.25, 0.496], ["Sm", "4c", 0.0106, 0.25, 0.743], ["S", "4c", 0.052, 0.25, 0.1222], ["S", "4c", 0.2581, 0.25, 0.8184], ["S", "4c", 0.4188, 0.25, 0.1152]], "relaxed_in": "r²SCAN", "starting_structure": "a calculated one from the Open Quantum Materials Database"}, "values": {"electron_mass_mₑ": 0.5, "electron_masses_by_direction_mₑ": {"along b": 0.32, "along c": 0.61, "along a": 0.79}, "electron_density_of_states_mass_mₑ": 0.53, "effective_density_of_conduction_states_at_300_K_per_cm3": 9.7e+18, "conduction_bottom_at": "Γ", "distance_to_the_next_conduction_band_eV": 0.5, "hole_mass_mₑ": 1.2, "hole_masses_by_direction_mₑ": {"along a": 0.77, "along b": 1.5, "along c": 1.6}, "hole_density_of_states_mass_mₑ": 1.6, "effective_density_of_valence_states_at_300_K_per_cm3": 5.3e+19, "valence_top_at": "Γ", "distance_to_the_next_valence_band_eV": 0.0}, "ground_state": {"method": "r²SCAN", "program": "our DFT code", "energy_above_hull_meV_per_atom": 0, "magnetic_order_without_4f_moments": "none"}, "run_times": {"this_property": ["Our DFT code, r²SCAN single point with band energies, 6 runs (24 atoms, 20 k-points): from 6 s (bands at 27 k-points) to 77 s (bands at 320 k-points) on 16 vCPUs, summing to 3.8 min.", "BoltzTraP2, band interpolation and Boltzmann transport (24 atoms, 10 bands, 453 irreducible k-points): 13 s on 4 vCPUs (Intel Xeon).", "Together these used 62 vCPU-minutes."]}}